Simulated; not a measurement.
{"formula": "TlHoSe2", "space_group": "R-3m", "property": "lattice thermal conductivity", "of": {"temperature_K": 600}, "method": {"name": "the phonons' Boltzmann equation with three-phonon, four-phonon and isotope scattering, and wave-like tunnelling between branches, on forces from r²SCAN+rVV10", "program": "Our DFT code, phono3py 4.13 and FourPhonon 1.3, with our own scripts for the force constants", "known_error": "In our test of r²SCAN near 300 K on 7 crystals with such strongly damped phonons, it was typically a factor of 1.4 from the measured value, and mostly too low."}, "notes": ["The crystal is taken as perfectly ordered, and any mixing of its elements on one kind of site, as in a solid solution, would usually lower the conductivity, and greatly if their masses differ widely.", "The conductivity is a mean over directions, for the perfect lattice as it is at 0 K, whether or not that survives to this temperature.", "The force constants were fitted to the forces in 108 randomly displaced supercells, with Born charges found by perturbation theory in our DFT code with r²SCAN.", "The strongest bonds set the cubic forces' share, which says little of a loosely held atom.", "The carriers' medians are weighted by the heat that each mode carries, and that of the free path needn't be the product of the other two. These medians follow whichever modes still carry the heat, so more scattering can raise them.", "Branches are counted from the lowest at each wavevector.", "The phonons' mesh has 3,969 wavevectors, and a listed mode's share of the heat is that of all its equivalent wavevectors together. The modes nearest Γ also stand for the longer waves that the mesh misses, so their shares, and those of the lowest frequencies, depend on the mesh. The four-phonon rates are sampled at random, so the lifetime and share of a mode that is scattered mostly that way can be far off.", "Tunnelling between branches is in the conductivity, and is left out of the shares of the heat and of the medians.", "The 4f levels of Ho, which scatter phonons and hold heat in a real crystal, are left out.", "Wavevectors q are in the reciprocal axes of the conventional cell.", "The vibrations are calculated without spin–orbit coupling, which can shift them with such heavy atoms.", "Our tests of these vibrations against measurement had no crystal with a partly filled 4f shell in the core.", "The remaining notes are on the crystal's structure and ground state.", "Ho is calculated as trivalent, with its 4f electrons held in the core, so their moment and levels are left out. Its PAW file is pslibrary's, regenerated with an added f projector that was set by agreement with VASP.", "The gap in r²SCAN+rVV10 is typically 20 to 30% too narrow, by our tests.", "With spin–orbit coupling a gap in r²SCAN+rVV10 is usually too narrow, so it needn't be nearer the real one than the gap without.", "The ground state's values with spin–orbit coupling are our DFT code's without it, plus the changes that VASP finds in r²SCAN, since our DFT code can't add it with our PAW files that hold 4f electrons in the core."], "caution": "Some of these results are doubtful; see the notes after them.", "structure": {"cell": {"a": 4.108, "c": 23.094}, "sites": [["Tl", "3a", 0, 0, 0], ["Ho", "3b", 0, 0, 0.5], ["Se", "6c", 0, 0, 0.2349]], "relaxed_in": "r²SCAN+rVV10", "starting_structure": "a calculated one from the Materials Project"}, "values": {"conductivity_W_per_m_K": 0.75, "conductivity_by_axis_W_per_m_K": {"a": 0.82, "b": 0.82, "c": 0.61}, "isotopically_pure_conductivity_W_per_m_K": 0.75, "conductivity_in_100_nm_grains_W_per_m_K": 0.64, "conductivity_by_axis_within_one_100_nm_grain_W_per_m_K": {"a": 0.72, "b": 0.72, "c": 0.48}, "frequency_below_which_heat_is_carried_in_100_nm_grains_cm-1": {"50%": 51, "90%": 146}, "percent_of_heat_by_the_lowest_three_branches_in_100_nm_grains": 47, "lattice_thermal_diffusivity_mm2_per_s": 0.51, "isochoric_heat_capacity_MJ_per_m3_K": 1.46, "heat_carriers": {"median_free_path_nm": 4.1, "median_speed_km_per_s": 1.6, "median_lifetime_ps": 2.9, "percent_of_heat_capacity_that_carries_half_the_heat": 2.0}, "frequency_below_which_heat_is_carried_cm-1": {"50%": 36, "90%": 143}, "percent_of_heat_by_frequency_cm-1": {"0 to 20": 30, "20 to 40": 22, "40 to 60": 11, "60 to 80": 10, "80 to 100": 10, "100 to 120": 2, "120 to 140": 4, "140 to 160": 7, "over 160": 3}, "percent_of_heat_by_branch": {"1": 21, "2": 17, "3": 17, "4": 7, "5": 13, "6": 10, "7 to 12": 15}, "modes_that_carry_the_most_heat": [{"branch": 3, "at": "q = (1/21, 0, 0)", "equivalent_wavevectors": 6, "frequency_cm-1": 15, "speed_km_per_s": 3.3, "lifetime_ps": 28, "percent_of_heat": 4.6}, {"branch": 1, "at": "q = (0, 1/21, 1/3)", "equivalent_wavevectors": 6, "frequency_cm-1": 12, "speed_km_per_s": 1.8, "lifetime_ps": 65, "percent_of_heat": 3.0}, {"branch": 3, "at": "q = (0, 0, 1/3)", "equivalent_wavevectors": 2, "frequency_cm-1": 16, "speed_km_per_s": 3.2, "lifetime_ps": 48, "percent_of_heat": 3.0}, {"branch": 2, "at": "q = (1/21, 0, 1/3)", "equivalent_wavevectors": 6, "frequency_cm-1": 12, "speed_km_per_s": 1.9, "lifetime_ps": 53, "percent_of_heat": 2.7}, {"branch": 2, "at": "q = (1/21, 1/21, 1/3)", "equivalent_wavevectors": 12, "frequency_cm-1": 17, "speed_km_per_s": 2.1, "lifetime_ps": 22, "percent_of_heat": 2.0}, {"branch": 3, "at": "q = (0, 1/21, 1/3)", "equivalent_wavevectors": 6, "frequency_cm-1": 20, "speed_km_per_s": 3.0, "lifetime_ps": 15, "percent_of_heat": 1.8}, {"branch": 2, "at": "q = (1/21, 0, 0)", "equivalent_wavevectors": 6, "frequency_cm-1": 9, "speed_km_per_s": 2.1, "lifetime_ps": 28, "percent_of_heat": 1.8}, {"branch": 1, "at": "q = (1/21, 1/21, 1/3)", "equivalent_wavevectors": 12, "frequency_cm-1": 16, "speed_km_per_s": 1.9, "lifetime_ps": 22, "percent_of_heat": 1.7}], "heat_capacity_weighted_anharmonic_linewidth_percent_of_frequency": 6.8, "that_linewidth_without_four_phonon_scattering_percent": 3.3, "cubic_forces_at_classical_thermal_displacements_percent_of_harmonic": 29, "four_phonon_percent_of_heat_carrying_phonons_scattering": 29, "tunnelling_percent_of_conductivity": 13}, "ground_state": {"method": "r²SCAN+rVV10", "program": "our DFT code", "energy_above_hull_meV_per_atom": 0, "magnetic_order_without_4f_moments": "none"}, "notes_on_the_results": {"notes": ["The conductivity would be 52% higher without four-phonon scattering, and unchanged in the relaxation-time approximation.", "Our own correction for the longest sound waves, which phono3py's mesh samples poorly, gives 8% of the conductivity.", "The grains' walls are taken to scatter every phonon. The conductivity in grains includes 0.10 W/(m K) of tunnelling, which was calculated again with the walls' scattering added to the modes' widths. The values by axis within one grain include tunnelling.", "Tunnelling isn't calculated again for the mean values without four-phonon scattering and with one isotope of each element, but is held at 0.10 W/(m K).", "By the fitted force constants, the lowest optical mode at Γ is 43 cm⁻¹, moving the atoms mostly perpendicular to c, with 61% of its kinetic energy on Tl, 25% on Ho and 14% on Se; and the lowest mode of the waves that double the cell, at q = (0, 0, 3/2), is 33 cm⁻¹, moving the atoms mostly perpendicular to c, with 99% of its kinetic energy on Tl. Under 40 cm⁻¹ the fit can be off by tens of cm⁻¹, and can hide a weak instability. A mode can be low because its atoms are heavy, so these shares needn't show which atom is held most loosely.", "At 600 K its phonons are strongly damped. Heat then also shifts their frequencies, which is left out, and can change the value by a third or more.", "A separate calculation of its harmonic spectrum, by frozen waves, found no imaginary mode at its own wavevectors.", "The remaining notes are on the crystal's structure and ground state.", "The ground state's band edges weren't searched for again with spin–orbit coupling, so its gap with that may be too wide."]}, "run_times": {"this_property": ["Drawing of randomly displaced supercells: 1 s on 4 vCPUs (Intel Xeon).", "Our DFT code, r²SCAN+rVV10 single point, 46 runs: from 10 s (32 atoms, 2×2×2 k-mesh) to 26 s (32 atoms, 24 k-points) on 16 vCPUs (AMD EPYC), summing to 11 min.", "Our DFT code, r²SCAN+rVV10 single point, 66 runs: from 7 s (16 atoms, 2×2×2 k-mesh) to 32 s (28 atoms, 8 k-points) on 4 vCPUs (AMD EPYC), summing to 21 min.", "Our DFT code, r²SCAN DFPT permittivity and Born charges with their ground state (4 atoms, 196 k-points, 256-point k-mesh for the field's response in a reduced basis, 2,376-point k-mesh for the sum of the electric susceptibility): 2.7 min on 4 vCPUs (AMD EPYC).", "phono3py and FourPhonon, phonon Boltzmann transport with three-phonon scattering and randomly sampled four-phonon processes, after a fit of force constants to given forces (4 atoms, 3,969 three-phonon q-points): 2.8 min on 16 vCPUs (AMD EPYC).", "Together these used 5.2 vCPU-hours."]}}